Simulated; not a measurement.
{"series": "Exchange of NEt2 in Hf(NEt2)4 with a co-reactant, in the gas", "what_changes": "the co-reactant", "about": "These values are gathered from the members' own records, and the series may have further members that aren't given here. A pair of members is compared in the methods that have both. The methods disagree on it if two put it in opposite orders, each by more than any stated margin, and it's otherwise too close to tell if one is within that margin. Signs are counted likewise. A percentage is null where the mean size is within the margin. Agreement between methods doesn't show that they're right.", "quantities": [{"quantity": "the reaction's enthalpy at 298 K, in kJ/mol", "methods_and_checks": ["Single points, in Gaussian bases, on PBE0-D3(BJ) structures, with shared vibrational and spin–orbit terms. CCSD(T) is in a triple-zeta basis, with MP2's correction to quadruple zeta. A member may never have been made. The check that follows covers only the members that are marked as within it. On 30 measured exchange enthalpies (nearly all the mean, per ligand, of replacing all of a centre's halides, methyls or hydrides with HF or water), ωB97M-V is off by a mean of 5 kJ/mol (11%), and passes the marks that were set beforehand."], "members": [{"member": "HF, which leaves F on the centre and gives H–NEt2", "ωB97M-V": -129.0, "PBE0-D3(BJ)": -123.7, "r²SCAN-D4": -136.7, "ωB97M(2)": -124.5}, {"member": "NH3, which leaves NH2 on the centre and gives H–NEt2", "ωB97M-V": 2.5, "PBE0-D3(BJ)": 3.2, "r²SCAN-D4": -0.2, "ωB97M(2)": 6.0}, {"member": "H2O, which leaves OH on the centre and gives H–NEt2", "ωB97M-V": -66.9, "PBE0-D3(BJ)": -61.4, "r²SCAN-D4": -70.8, "ωB97M(2)": -62.5}, {"member": "H2S, which leaves SH on the centre and gives H–NEt2", "ωB97M-V": -44.9, "PBE0-D3(BJ)": -52.0, "r²SCAN-D4": -51.9, "ωB97M(2)": -46.2}], "agreement": {"margin": 4.0, "all methods": {"on_each_member's_sign": {"agree": 3, "disagree": 0, "too_close_to_tell": 1}, "on_each_pair's_order": {"agree": 6, "disagree": 0}}, "PBE0-D3(BJ) against ωB97M-V": {"on_each_member's_sign": {"agree": 3, "disagree": 0, "too_close_to_tell": 1}, "on_each_pair's_order": {"agree": 6, "disagree": 0}, "mean_difference": 1.1, "mean_absolute_difference_as_percent_of_the_mean_size": 7.6, "mean_absolute_difference_in_changes_between_members_as_percent_of_their_mean_size": 10.2}, "r²SCAN-D4 against ωB97M-V": {"on_each_member's_sign": {"agree": 3, "disagree": 0, "too_close_to_tell": 1}, "on_each_pair's_order": {"agree": 6, "disagree": 0}, "mean_difference": -5.32, "mean_absolute_difference_as_percent_of_the_mean_size": 8.8, "mean_absolute_difference_in_changes_between_members_as_percent_of_their_mean_size": 4.3}, "ωB97M(2) against ωB97M-V": {"on_each_member's_sign": {"agree": 3, "disagree": 0, "too_close_to_tell": 1}, "on_each_pair's_order": {"agree": 6, "disagree": 0}, "mean_difference": 2.78, "mean_absolute_difference_as_percent_of_the_mean_size": 5.6, "mean_absolute_difference_in_changes_between_members_as_percent_of_their_mean_size": 4.4}}}, {"quantity": "the saddle point's enthalpy over the separate reactants at 298 K, in kJ/mol", "methods_and_checks": ["Single points, in Gaussian bases, on PBE0-D3(BJ) structures, with shared vibrational and spin–orbit terms. CCSD(T) is in a triple-zeta basis, with MP2's correction to quadruple zeta. A member may never have been made. The check that follows covers only the members that are marked as within it. A check on 9 measured activation energies (of β-hydride elimination from alkyls of B, Al and Ga, and of the decay of SiH4, Si2H6 and GeH4) missed its marks, as only 5 gave a saddle in PBE0. With ωB97M-V added for such saddles, 9 of the same cases give one, and ωB97M-V is off by a mean of 10 kJ/mol (6.3%), and most on Si2H6, whose saddle lies under its products. Its changes between like molecules are 83% off, and too few are clear for a verdict. Any complex of the two reactants isn't calculated here. Where a Lewis acid meets a base such as NH3 or H2O, the barrier from their complex can be higher by 100 kJ/mol or more."], "members": [{"member": "HF, which leaves F on the centre and gives H–NEt2", "note": "The saddle lies below the separate reactants, which first bind to each other.", "ωB97M-V": -42.6, "PBE0-D3(BJ)": -43.5, "r²SCAN-D4": -51.3, "ωB97M(2)": -39.3}, {"member": "NH3, which leaves NH2 on the centre and gives H–NEt2", "ωB97M-V": 15.4, "PBE0-D3(BJ)": 10.9, "r²SCAN-D4": 9.1, "ωB97M(2)": 17.5}, {"member": "H2O, which leaves OH on the centre and gives H–NEt2", "note": "The saddle lies below the separate reactants, which first bind to each other.", "ωB97M-V": -26.1, "PBE0-D3(BJ)": -26.5, "r²SCAN-D4": -32.3, "ωB97M(2)": -23.8}, {"member": "H2S, which leaves SH on the centre and gives H–NEt2", "ωB97M-V": 3.8, "PBE0-D3(BJ)": -7.7, "r²SCAN-D4": -10.7, "ωB97M(2)": 3.8}], "agreement": {"margin": 4.0, "all methods": {"on_each_member's_sign": {"agree": 3, "disagree": 0, "too_close_to_tell": 1}, "on_each_pair's_order": {"agree": 6, "disagree": 0}}, "PBE0-D3(BJ) against ωB97M-V": {"on_each_member's_sign": {"agree": 3, "disagree": 0, "too_close_to_tell": 1}, "on_each_pair's_order": {"agree": 6, "disagree": 0}, "mean_difference": -4.32, "mean_absolute_difference_as_percent_of_the_mean_size": 19.7, "mean_absolute_difference_in_changes_between_members_as_percent_of_their_mean_size": 18.1}, "r²SCAN-D4 against ωB97M-V": {"on_each_member's_sign": {"agree": 3, "disagree": 0, "too_close_to_tell": 1}, "on_each_pair's_order": {"agree": 6, "disagree": 0}, "mean_difference": -8.92, "mean_absolute_difference_as_percent_of_the_mean_size": 40.6, "mean_absolute_difference_in_changes_between_members_as_percent_of_their_mean_size": 13.4}, "ωB97M(2) against ωB97M-V": {"on_each_member's_sign": {"agree": 3, "disagree": 0, "too_close_to_tell": 1}, "on_each_pair's_order": {"agree": 6, "disagree": 0}, "mean_difference": 1.93, "mean_absolute_difference_as_percent_of_the_mean_size": 8.8, "mean_absolute_difference_in_changes_between_members_as_percent_of_their_mean_size": 5.0}}}]}